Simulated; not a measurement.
{"formula": "K2(N3)I", "space_group": "P4/mbm", "property": "refractive index and optical absorption", "method": {"name": "r²SCAN by independent particles, moved to HSE06's gap, without excitons, local fields, phonons or spin–orbit coupling", "program": "dft", "known_error": "In our tests on 54 crystals with direct gaps over 1.2 eV, it missed the refractive index measured below the gap by 3% on average, while Abbe numbers were about a quarter too high, and absorption near the edge was often only half the measured."}, "notes": ["Local fields, which are strong in a molecule or a molecular ion, would lower the index most along its bonds, and can halve the birefringence. If p, d or f levels of I form a band edge, spin–orbit coupling mixes them, which can brighten a weak or forbidden transition, though not one that parity forbids, and can shrink the spread between polarisations.", "The onsets rest on HSE06's gap, which is too narrow in such halides, and leave out excitons, which lower a real edge and so take back part of that error. In our tests on five, that gap lay from 1.5 eV under the measured edge of absorption to 0.3 above it.", "The remaining notes are on the crystal's structure and ground state.", "r²SCAN makes azides too stable beside N₂. So an azide can seem stable though the real one would release energy by giving off N₂.", "The gap in r²SCAN is typically 20 to 30% too narrow, by our tests.", "With spin–orbit coupling a gap in r²SCAN is usually too narrow, so it needn't be nearer the real one than the gap without."], "caution": "Some of these results are doubtful; see the notes after them.", "values": {"refractive_index_at_long_wavelengths": 1.77, "electronic_permittivity": 3.13, "refractive_index_at_589_nm": 1.81, "refractive_index_at_589_nm_by_polarisation": {"across c": 1.88, "along c": 1.65}, "birefringence_at_long_wavelengths": 0.209, "birefringence_at_589_nm": 0.233, "abbe_number": 27, "onset_of_direct_absorption_at_1_per_μm_eV": 5.39, "onset_above_band_gap_eV": 0.31, "onset_of_direct_absorption_at_10_per_μm_eV": 5.79, "direct_absorption_at_589_nm_per_μm": 0, "efficiency_of_an_ideal_solar_cell_0.5_μm_thick_by_direct_absorption_percent": 0.0}, "structure": {"cell": {"a": 6.077, "c": 7.712}, "sites": [["K", "4e", 0, 0, 0.2661], ["N", "2c", 0, 0.5, 0.5], ["N", "4h", 0.1368, 0.6368, 0.5], ["I", "2d", 0, 0.5, 0]], "relaxed_in": "r²SCAN", "starting_structure": "a calculated one, made by putting other elements into a structure from the Materials Project or the Crystallography Open Database and relaxing it with the learned potential PET-OMat"}, "ground_state": {"method": "r²SCAN", "program": "dft", "energy_above_hull_meV_per_atom": 8, "magnetic_order": "none"}, "notes_on_the_results": {"notes": ["Every transition is moved up by 0.59 eV, which makes the least direct gap 5.28 eV, as in HSE06. The band gap in HSE06 is 5.08 eV, and without phonons nothing is absorbed between the two.", "The transition across r²SCAN's least direct gap, at Z, is forbidden or nearly so: its Kane energy 2|p|²/m is under 0.01 eV. The first transition at that point whose mean Kane energy is 1 eV or more lies 0.08 eV higher.", "Some polarisation reaches 1 per μm at 5.38 eV, and at 6.09 eV all of them do, a spread of 0.71 eV. By axis, it is first reached at 5.38 eV across c and 6.09 eV along c.", "Up to 12 eV, the mean ε₂, smoothed by 0.1 eV, has peaks of 9.5 at 6.4 eV, 4.6 at 7.9 eV and 1.6 at 10.7 eV.", "Spin–orbit coupling, which is left out, narrows the least direct gap by 0.34 eV, and may move the onsets by as much."]}, "run_times": {"this_property": ["HSE06 single point with band energies (12 atoms, 3×3×3 k-mesh, bands at 6 k-points): 20 s on 16 vCPUs (Intel Xeon).", "r²SCAN single point with independent-particle optics (12 atoms, 64 k-points, 103 bands, k·p interpolation between the k-points): 65 s on 4 vCPUs (Intel Xeon).", "r²SCAN single point with independent-particle optics (12 atoms, 64 k-points, 1 k-point for the optics, 31 empty bands): 15 s on 4 vCPUs (Intel Xeon).", "Together these used 11 vCPU-minutes."]}}